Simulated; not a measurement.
{"material": "β-Al₀.₇₅Ga₁.₂₅O₃/β-Al₁.₅Ga₀.₅O₃ on β-Al₁.₅Ga₀.₅O₃(001)", "family": "junctions of β-Ga₂O₃'s alloys", "design": {"substrate": "beta-Al1.5Ga0.5O3", "face": "001", "first": "beta-Al0.75Ga1.25O3", "second": "beta-Al1.5Ga0.5O3"}, "junction": "β-Al₀.₇₅Ga₁.₂₅O₃/β-Al₁.₅Ga₀.₅O₃ on β-Al₁.₅Ga₀.₅O₃(001)", "structure": "β-gallia", "substrate": "β-Al₁.₅Ga₀.₅O₃", "face": "(001)", "method": {"program": "dft", "version": "0.2.0 for most permittivities and relaxations of superlattices", "settings": "PAW at 520 eV. Each layer is relaxed in r²SCAN as a strained bulk crystal. Its band edges are those of a dielectric-dependent hybrid, which is PBE0 with its share of exact exchange set once to the inverse of the layer's electronic permittivity in r²SCAN. r²SCAN adds the shifts from a finer k-mesh and from spin–orbit coupling. The potentials at the atoms of an r²SCAN superlattice line up the two layers, whose middles are held while the interfaces relax, and the barriers are the mean of its two interfaces'."}, "check_against_measurements": {"summary": "The barrier for electrons was compared with 10 measured junctions of β-(Al,Ga)₂O₃ on β-Ga₂O₃ (Bhuiyan et al., 2020, 2021 and 2023; Wakabayashi et al., 2018), each a valence offset from photoemission plus measured gaps, with up to 52% Al, which was rounded to eighths. Its mean error was 0.07 eV in a value and 0.12 eV in a change between two junctions, but nine of the ten come from one laboratory and are uncertain by 0.15 to 0.2 eV, and four are on (100), which isn't offered here since its calculated value depends by up to 0.2 eV on where the alloy's cell is cut. The barrier for holes, on which the type of alignment rests, failed its check, and the face's effect, alloys with In or more Al, other substrates and the gaps are unchecked.", "properties": {"barrier for electrons": {"bar": "met", "least_change_taken_as_resolved": "0.2 eV"}}, "failed": {"barrier for holes": "an error in a change of 0.133 eV, against a bar of 0.06 and 0.125 for predicting no change"}}, "warnings": "An alloy is one small ordered cell, the interfaces are undoped, and the atoms don't vibrate. Whether a layer could be grown, or would relax its strain, separate or take another structure, is untested.", "definitions": "The barrier for electrons is the second layer's conduction edge less the first's, and that for holes is the first's valence edge less the second's. Of the four methods, the last is the result, and the only one that the check against measurements speaks of. The substrate only sets the lattice in the plane. Strain is positive under tension, against a lattice that in an alloy is interpolated linearly between calculated ones.", "barriers_from_the_first_layer_into_the_second_eV": {"r²SCAN": {"electrons": 0.681, "holes": -0.033}, "HSE06": {"electrons": 0.642, "holes": -0.005}, "dielectric-dependent hybrid": {"electrons": 0.744, "holes": 0.19}, "that hybrid with spin–orbit coupling": {"electrons": 0.744, "holes": 0.189}}, "calculated_alignment": "straddling (type I)", "layers": [{"material": "β-Al₀.₇₅Ga₁.₂₅O₃", "is_an_ordered_model_of_an_alloy": true, "strains_along_the_cell_vectors_in_the_plane_percent": [-1.38, -1.64], "principal_strains_in_the_plane_percent": [-1.64, -1.38], "strain_along_the_growth_percent": 0.79, "mean_bonds_A": {"Al–O": 1.921, "Ga–O": 1.974, "Ga–O in tetrahedra": 1.836}, "electronic_permittivity_r2scan": 3.44, "share_of_exact_exchange": 0.291, "orbitals_of_the_edges_r2scan": {"valence": {"O 2p": 0.986, "Ga 3d": 0.005}, "conduction": {"O 2s": 0.31, "O 2p": 0.055, "Al 3s": 0.124, "Ga 4s": 0.492, "Ga 4p": 0.017}}, "gap_eV": {"r²SCAN": 3.804, "HSE06": 4.947, "dielectric-dependent hybrid": 6.107, "that hybrid with spin–orbit coupling": 6.108}, "structure_before_relaxing_A": {"symbols": ["O", "O", "O", "O", "O", "O", "O", "O", "O", "O", "O", "O", "Al", "Al", "Al", "Ga", "Ga", "Ga", "Ga", "Ga"], "cell": [[11.919, 0.0, 0.0], [0.0, 2.942, 0.0], [-1.391071, 0.0, 5.621056]], "positions": [[1.813617, 0.0, 0.618316], [7.773117, 1.471, 0.618316], [5.554319, 0.0, 1.444611], [11.513819, 1.471, 1.444611], [9.249115, 0.0, 2.456401], [3.289615, 1.471, 2.456401], [1.278814, 0.0, 3.164654], [7.238314, 1.471, 3.164654], [4.97361, 0.0, 4.176445], [-0.98589, 1.471, 4.176445], [8.714312, 0.0, 5.00274], [2.754812, 1.471, 5.00274], [7.429744, 0.0, 1.765012], [1.470244, 1.471, 1.765012], [3.098186, 0.0, 3.856044], [9.057686, 1.471, 3.856044], [10.561121, 0.0, 1.152316], [4.601621, 1.471, 1.152316], [-0.033191, 0.0, 4.468739], [5.926309, 1.471, 4.468739]]}, "structure_after_relaxing_A": {"symbols": ["O", "O", "O", "O", "O", "O", "O", "O", "O", "O", "O", "O", "Al", "Al", "Al", "Ga", "Ga", "Ga", "Ga", "Ga"], "cell": [[11.919, 0.0, 0.0], [0.0, 2.942, 0.0], [-1.398097, 0.0, 5.614203]], "positions": [[1.84896, 0.0, 0.688215], [7.744963, 1.471, 0.652236], [5.57759, -0.0, 1.421366], [11.587659, 1.471, 1.452122], [9.211155, -0.0, 2.426894], [3.274331, 1.471, 2.476495], [1.312695, -0.0, 3.139138], [7.198943, 1.471, 3.105931], [4.905, -0.0, 4.169832], [-0.973305, 1.471, 4.195187], [8.654789, -0.0, 5.003657], [2.722943, 1.471, 4.937105], [7.389896, -0.0, 1.768276], [1.480304, 1.471, 1.808268], [3.108288, -0.0, 3.813727], [9.065733, 1.471, 3.828899], [10.553917, -0.0, 1.146717], [4.548493, 1.471, 1.107903], [0.056968, 0.0, 4.516983], [5.939713, 1.471, 4.483085]]}}, {"material": "β-Al₁.₅Ga₀.₅O₃", "is_an_ordered_model_of_an_alloy": true, "strains_along_the_cell_vectors_in_the_plane_percent": [0.0, 0.0], "principal_strains_in_the_plane_percent": [0.0, 0.0], "strain_along_the_growth_percent": -0.12, "mean_bonds_A": {"Al–O": 1.928, "Al–O in tetrahedra": 1.771, "Ga–O in tetrahedra": 1.837}, "electronic_permittivity_r2scan": 3.16, "share_of_exact_exchange": 0.317, "orbitals_of_the_edges_r2scan": {"valence": {"O 2p": 0.98, "Al 3p": 0.01}, "conduction": {"O 2s": 0.3, "O 2p": 0.085, "Al 3s": 0.257, "Al 3p": 0.016, "Ga 4s": 0.339}}, "gap_eV": {"r²SCAN": 4.451, "HSE06": 5.584, "dielectric-dependent hybrid": 7.041, "that hybrid with spin–orbit coupling": 7.041}, "structure_before_relaxing_A": {"symbols": ["O", "O", "O", "O", "O", "O", "O", "O", "O", "O", "O", "O", "Al", "Al", "Al", "Al", "Al", "Ga", "Al", "Ga"], "cell": [[11.919, 0.0, 0.0], [0.0, 2.942, 0.0], [-1.369916, 0.0, 5.498929]], "positions": [[1.815944, 0.0, 0.604882], [7.775444, 1.471, 0.604882], [5.559756, 0.0, 1.413225], [11.519256, 1.471, 1.413225], [9.25836, 0.0, 2.403032], [3.29886, 1.471, 2.403032], [1.290724, 0.0, 3.095897], [7.250224, 1.471, 3.095897], [4.989329, 0.0, 4.085704], [-0.970171, 1.471, 4.085704], [8.73314, 0.0, 4.894047], [2.77364, 1.471, 4.894047], [7.436386, 0.0, 1.726664], [1.476886, 1.471, 1.726664], [3.112698, 0.0, 3.772265], [9.072198, 1.471, 3.772265], [10.565457, 0.0, 1.12728], [4.605957, 1.471, 1.12728], [-0.016373, 0.0, 4.371649], [5.943127, 1.471, 4.371649]]}, "structure_after_relaxing_A": {"symbols": ["O", "O", "O", "O", "O", "O", "O", "O", "O", "O", "O", "O", "Al", "Al", "Al", "Al", "Al", "Ga", "Al", "Ga"], "cell": [[11.919, 0.0, 0.0], [0.0, 2.942, 0.0], [-1.387633, 0.0, 5.492395]], "positions": [[1.727608, -0.0, 0.600031], [7.792069, 1.471, 0.639544], [5.633842, 0.0, 1.432929], [11.488919, 1.471, 1.406764], [9.287305, 0.0, 2.391076], [3.22458, 1.471, 2.393696], [1.244062, -0.0, 3.101319], [7.306787, 1.471, 3.098699], [4.897525, -0.0, 4.059466], [-0.957552, 1.471, 4.085631], [8.803759, 0.0, 4.892364], [2.739298, 1.471, 4.852851], [7.465743, 0.0, 1.759684], [1.407232, 1.471, 1.727306], [3.065624, -0.0, 3.732711], [9.124135, 1.471, 3.765089], [10.564383, -0.0, 1.12047], [4.591898, 1.471, 1.123954], [-0.033016, 0.0, 4.371924], [5.939469, 1.471, 4.368441]]}}], "superlattice": {"thicknesses_A": {"β-Al₀.₇₅Ga₁.₂₅O₃": 14.0, "β-Al₁.₅Ga₀.₅O₃": 13.7}, "atoms_held": [1, 4, 7, 10, 13, 16, 19, 21, 23, 25, 26, 28, 31, 34, 37, 39, 41, 44, 46, 48, 51, 53, 54, 56, 58, 60, 63, 66, 69, 72, 75, 78, 80, 82, 85, 88, 91, 93, 95, 98], "structure_before_relaxing_A": {"symbols": ["O", "O", "O", "O", "O", "O", "O", "O", "O", "O", "O", "O", "O", "O", "O", "O", "O", "O", "O", "O", "O", "O", "O", "O", "O", "O", "O", "O", "O", "O", "Al", "Al", "Al", "Al", "Al", "Al", "Al", "Al", "Ga", "Ga", "Ga", "Ga", "Ga", "Ga", "Ga", "Ga", "Ga", "Ga", "Ga", "Ga", "O", "O", "O", "O", "O", "O", "O", "O", "O", "O", "O", "O", "O", "O", "O", "O", "O", "O", "O", "O", "O", "O", "O", "O", "O", "O", "O", "O", "O", "O", "Al", "Al", "Al", "Al", "Al", "Al", "Al", "Al", "Al", "Al", "Al", "Al", "Ga", "Ga", "Al", "Al", "Al", "Ga", "Ga", "Ga"], "cell": [[11.919, 0.0, 0.0], [0.0, 2.942, 0.0], [4.954675, 0.0, 27.766495]], "positions": [[1.84896, 0.0, 0.688215], [12.369863, 0.0, 6.302418], [10.971766, 0.0, 11.916621], [7.744963, 1.471, 0.652236], [6.346866, 1.471, 6.266439], [4.948769, 1.471, 11.880642], [5.57759, 0.0, 1.421366], [4.179493, 0.0, 7.035569], [2.781396, 0.0, 12.649772], [11.587659, 1.471, 1.452122], [10.189562, 1.471, 7.066325], [8.791465, 1.471, 12.680528], [9.211155, 0.0, 2.426894], [7.813058, 0.0, 8.041097], [6.414961, 0.0, 13.6553], [3.274331, 1.471, 2.476495], [1.876234, 1.471, 8.090698], [12.397137, 1.471, 13.704901], [1.312695, 0.0, 3.139138], [11.833598, 0.0, 8.753341], [7.198943, 1.471, 3.105931], [5.800846, 1.471, 8.720134], [4.905, 0.0, 4.169832], [3.506903, 0.0, 9.784035], [10.945695, 1.471, 4.195187], [9.547598, 1.471, 9.80939], [8.654789, 0.0, 5.003657], [7.256692, 0.0, 10.61786], [2.722943, 1.471, 4.937105], [13.243846, 1.471, 10.551308], [7.389896, 0.0, 1.768276], [5.991799, 0.0, 7.382479], [4.593702, 0.0, 12.996682], [1.480304, 1.471, 1.808268], [12.001207, 1.471, 7.422471], [10.60311, 1.471, 13.036674], [3.108288, 0.0, 3.813727], [1.710191, 0.0, 9.42793], [9.065733, 1.471, 3.828899], [7.667636, 1.471, 9.443102], [10.553917, 0.0, 1.146717], [9.15582, 0.0, 6.76092], [7.757723, 0.0, 12.375123], [4.548493, 1.471, 1.107903], [3.150396, 1.471, 6.722106], [13.671299, 1.471, 12.336309], [11.975968, 0.0, 4.516983], [10.577871, 0.0, 10.131186], [5.939713, 1.471, 4.483085], [4.541616, 1.471, 10.097288], [9.457549, 0.0, 17.381736], [8.069916, 0.0, 22.874131], [3.60301, 1.471, 17.421249], [14.134377, 1.471, 22.913644], [13.363783, 0.0, 18.214634], [11.97615, 0.0, 23.707029], [7.29986, 1.471, 18.188469], [5.912227, 1.471, 23.680864], [5.098246, 0.0, 19.172781], [15.629613, 0.0, 24.665176], [10.954521, 1.471, 19.175401], [9.566888, 1.471, 24.667796], [10.361636, 0.0, 14.390629], [8.974003, 0.0, 19.883024], [7.58637, 0.0, 25.375419], [4.505361, 1.471, 14.388009], [15.036728, 1.471, 19.880404], [13.649095, 1.471, 25.372799], [14.015099, 0.0, 15.348776], [12.627466, 0.0, 20.841171], [11.239833, 0.0, 26.333566], [8.160022, 1.471, 15.374941], [6.772389, 1.471, 20.867336], [5.384756, 1.471, 26.359731], [6.002333, 0.0, 16.181674], [4.6147, 0.0, 21.674069], [15.146067, 0.0, 27.166464], [11.856872, 1.471, 16.142161], [10.469239, 1.471, 21.634556], [9.081606, 1.471, 27.126951], [15.195684, 0.0, 18.541389], [13.808051, 0.0, 24.033784], [9.137173, 1.471, 18.509011], [7.74954, 1.471, 24.001406], [12.183198, 0.0, 15.022021], [10.795565, 0.0, 20.514416], [9.407932, 0.0, 26.006811], [6.322709, 1.471, 15.054399], [4.935076, 1.471, 20.546794], [15.466443, 1.471, 26.039189], [6.375324, 0.0, 17.902175], [4.987691, 0.0, 23.39457], [12.321839, 1.471, 17.905659], [10.934206, 1.471, 23.398054], [9.084558, 0.0, 15.661234], [7.696925, 0.0, 21.153629], [6.309292, 0.0, 26.646024], [3.138043, 1.471, 15.657751], [13.66941, 1.471, 21.150146], [12.281777, 1.471, 26.642541]]}, "structure_after_relaxing_A": {"symbols": ["O", "O", "O", "O", "O", "O", "O", "O", "O", "O", "O", "O", "O", "O", "O", "O", "O", "O", "O", "O", "O", "O", "O", "O", "O", "O", "O", "O", "O", "O", "Al", "Al", "Al", "Al", "Al", "Al", "Al", "Al", "Ga", "Ga", "Ga", "Ga", "Ga", "Ga", "Ga", "Ga", "Ga", "Ga", "Ga", "Ga", "O", "O", "O", "O", "O", "O", "O", "O", "O", "O", "O", "O", "O", "O", "O", "O", "O", "O", "O", "O", "O", "O", "O", "O", "O", "O", "O", "O", "O", "O", "Al", "Al", "Al", "Al", "Al", "Al", "Al", "Al", "Al", "Al", "Al", "Al", "Ga", "Ga", "Al", "Al", "Al", "Ga", "Ga", "Ga"], "cell": [[11.919, 0.0, 0.0], [0.0, 2.942, 0.0], [4.954675, 0.0, 27.766495]], "positions": [[1.782191, 0.0, 0.63152], [12.369863, 0.0, 6.302418], [10.957041, -0.0, 11.91995], [7.767066, 1.471, 0.664072], [6.346866, 1.471, 6.266439], [4.967287, 1.471, 11.889409], [5.5983, -0.0, 1.436181], [4.179493, 0.0, 7.035569], [2.801967, -0.0, 12.670347], [11.568355, 1.471, 1.49012], [10.189562, 1.471, 7.066325], [8.779294, 1.471, 12.649791], [9.214017, -0.0, 2.431586], [7.813058, 0.0, 8.041097], [6.438946, -0.0, 13.697512], [3.261559, 1.471, 2.459885], [1.876234, 1.471, 8.090698], [12.373932, 1.471, 13.690572], [1.311756, 0.0, 3.133323], [11.833598, 0.0, 8.753341], [7.204185, 1.471, 3.113731], [5.800846, 1.471, 8.720134], [4.900319, 0.0, 4.16271], [3.506903, 0.0, 9.784035], [10.943545, 1.471, 4.213277], [9.547598, 1.471, 9.80939], [8.654789, 0.0, 5.003657], [7.243109, -0.0, 10.613594], [2.722943, 1.471, 4.937105], [13.251632, 1.471, 10.55963], [7.405235, -0.0, 1.785325], [5.991799, 0.0, 7.382479], [4.628485, 0.0, 13.012792], [1.467153, 1.471, 1.777462], [12.001207, 1.471, 7.422471], [10.58033, 1.471, 13.032849], [3.095282, -0.0, 3.810267], [1.710191, 0.0, 9.42793], [9.07356, 1.471, 3.833783], [7.667636, 1.471, 9.443102], [10.553582, 0.0, 1.143849], [9.15582, 0.0, 6.76092], [7.739845, -0.0, 12.370696], [4.568655, 1.471, 1.135548], [3.150396, 1.471, 6.722106], [13.681509, 1.471, 12.344364], [11.975968, 0.0, 4.516983], [10.575706, -0.0, 10.132059], [5.939713, 1.471, 4.483085], [4.545225, 1.471, 10.10152], [9.448813, 0.0, 17.372085], [8.069916, 0.0, 22.874131], [3.604833, 1.471, 17.421372], [14.134377, 1.471, 22.913644], [13.363783, 0.0, 18.214634], [11.9742, 0.0, 23.702148], [7.29986, 1.471, 18.188469], [5.909472, 1.471, 23.688274], [5.098246, 0.0, 19.172781], [15.633141, 0.0, 24.663722], [10.954521, 1.471, 19.175401], [9.568087, 1.471, 24.670512], [10.380263, 0.0, 14.391875], [8.974003, 0.0, 19.883024], [7.584864, -0.0, 25.382299], [4.481138, 1.471, 14.363527], [15.036728, 1.471, 19.880404], [13.645075, 1.471, 25.366499], [14.025389, 0.0, 15.351551], [12.627466, 0.0, 20.841171], [11.246511, 0.0, 26.33624], [8.152816, 1.471, 15.344823], [6.772389, 1.471, 20.867336], [5.390279, 1.471, 26.397698], [5.989594, -0.0, 16.182197], [4.6147, 0.0, 21.674069], [15.12148, 0.0, 27.127072], [11.867224, 1.471, 16.142438], [10.469239, 1.471, 21.634556], [9.079096, 1.471, 27.129906], [15.195684, 0.0, 18.541389], [13.80036, -0.0, 24.035181], [9.137173, 1.471, 18.509011], [7.749704, 1.471, 24.008693], [12.205714, 0.0, 15.026041], [10.795565, 0.0, 20.514416], [9.412811, -0.0, 26.013166], [6.299803, 1.471, 15.050002], [4.935076, 1.471, 20.546794], [15.474165, 1.471, 26.020368], [6.373807, -0.0, 17.902585], [4.987691, 0.0, 23.39457], [12.323402, 1.471, 17.906525], [10.934206, 1.471, 23.398054], [9.08117, 0.0, 15.646653], [7.696925, 0.0, 21.153629], [6.327759, -0.0, 26.679765], [3.140894, 1.471, 15.65623], [13.66941, 1.471, 21.150146], [12.288465, 1.471, 26.657788]]}}, "run_times": ["r²SCAN relaxation of a strained layer in the DFT code, 2 runs (20 atoms): 24 to 25 s each on 16 vCPUs (AMD EPYC, Intel Xeon).", "r²SCAN bands and permittivity of a strained layer in the DFT code, 2 runs (20 atoms): 117 to 158 s each on 16 vCPUs (AMD EPYC).", "r²SCAN, HSE06, dielectric-dependent hybrid and spin–orbit levels of a strained layer in the DFT code, 2 runs (20 atoms): 73 to 172 s each on 16 vCPUs (AMD EPYC).", "r²SCAN relaxation of the superlattice (100 atoms): 60 s on 16 vCPUs (AMD EPYC)."]}